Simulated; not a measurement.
{"formula": "ScPd2Sn2", "space_group": "Pmmn", "property": "surface energy and work function", "of": {"face": "(0 1 0)", "termination": "ScPd2Sn2, with ScPd2Sn2 at 2.34 Å beneath it as cut"}, "method": {"name": "r²SCAN on a slab", "program": "dft", "known_error": "In our r²SCAN tests, work functions were 0.2 eV too low on average and up to 0.7 (37 faces of 16 crystals), and five elements' mean surface energies within 21% of measurement; compounds' are untested."}, "notes": ["The surface stress is rough: in our test on one face of a metal, it went from 0.8 to 1.9 N/m with the mesh and the thickness.", "The cut breaks 9.2 Pd–Sn (2.77 to 2.85 Å), 9.2 Sc–Pd (2.77 to 2.90 Å), 9.2 Sc–Sn (3.28 Å) and 4.6 Sn–Sn (3.28 Å) bonds per nm², for the two new faces together.", "The slab is bare and stoichiometric. A learned potential (PET-OMat) chose its cut and starting positions, from which r²SCAN relaxed it. A reconstruction may have been missed, and no other thickness was tried.", "The values leave out spin–orbit coupling."], "structure": {"origin_choice": 2, "cell": {"a": 4.6, "b": 4.686, "c": 9.406}, "sites": [["Sc", "2a", 0.25, 0.25, 0.1736], ["Pd", "2b", 0.25, 0.75, 0.3307], ["Pd", "2b", 0.25, 0.75, 0.9914], ["Sn", "2a", 0.25, 0.25, 0.5023], ["Sn", "2a", 0.25, 0.25, 0.8334]], "relaxed_in": "r²SCAN", "starting_structure": "a calculated one from the Alexandria database", "slab": {"atoms": 30, "thickness_A": 14.1, "surface_cell": {"a": 4.6, "b": 9.41, "gamma": 90.0}}}, "values": {"surface_energy_J_per_m2": 0.98, "work_function_eV": 4.06, "tensile_surface_stress_averaged_over_directions_N_per_m": 1.6, "outer_atoms_move_out_from_slab_middle_A": {"Sc": -0.11, "Pd": {"least": -0.18, "greatest": -0.06}, "Sn": 0.05}}, "ground_state": {"method": "r²SCAN", "program": "dft", "energy_above_hull_meV_per_atom": 12, "magnetic_order": "none"}, "run_times": {"this_property": ["The learned potential PET-OMat, first guess at the structure, which DFT may not use (10 atoms): 8 s on 4 vCPUs (Intel Xeon).", "The learned potential PET-OMat, screening and relaxations of candidate slabs, 4 runs (at most 112 atoms): from 29 s (1 face) to 3.6 min (13 faces) on 16 vCPUs, summing to 5.5 min.", "r²SCAN relaxation in a fixed cell, 5 runs (cell with vacuum): from 27 s (20 atoms, 64 k-points, 4 steps) to 62 s (40 atoms, 32 k-points, 6 steps) on 16 vCPUs (AMD EPYC), summing to 3.5 min.", "r²SCAN single point, 10 runs: from 14 s (10 atoms, 1,008 k-points) to 69 s (20 atoms, 567 k-points) on 16 vCPUs, summing to 6.7 min.", "Together these used 4.2 vCPU-hours.", "These runs were for 5 cuts of its faces together."]}}